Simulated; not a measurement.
{"formula": "AgBi2RuO6", "space_group": "R3", "property": "phonon spectrum", "method": {"name": "harmonic phonons by finite displacements in r²SCAN", "program": "The DFT code for the forces and phonopy 4.13 for the dynamical matrices, with our own scripts for the force constants, their interpolation and the sums", "known_error": "In our tests of r²SCAN on magnetic insulators, mostly with a U, the highest optical frequency at Γ, without any longitudinal shift, was typically 1% from the measured one and at worst 35% (17 crystals), and the entropy, which lacks the spins' part, up to 22% too low (4). Those tests had phonopy's usual interpolation, and not this one, which hasn't been tested against measurement. It's least sure for the softest sound waves, which it can make too stiff or too soft, and so for the displacements, above all in layers, chains or molecules."}, "notes": ["The force constants are from frozen waves at 8 distinct wavevectors, on a superlattice that is at least 11 Å across.", "Its magnetic state has less symmetry than its space group, as has any distortion that comes with it, which can split modes, and where it makes two kinds of one named point, the softer is listed.", "The LO–TO splitting is from Born charges and ε∞ found by perturbation theory with PBEsol+U, on the crystal as relaxed in PBEsol+U, with a U of 3.5 eV on Ru, so the longitudinal modes and the highest frequency are less sure than the rest.", "The sums over the modes are given whether or not the crystal survives to each temperature, and leave out anharmonicity, thermal expansion and the spins' part.", "An instability between the calculated wavevectors could be missed, as could a weak one to a uniform strain.", "The Debye temperature is that of a Debye spectrum with the same mean frequency, and can lie far from the usual one, which rests on the sound waves.", "Wavevectors q are in the reciprocal axes of the conventional cell.", "The vibrations are calculated without spin–orbit coupling, which can shift them with such heavy atoms.", "The remaining notes are on the crystal's structure and ground state.", "With spin–orbit coupling a gap in r²SCAN is usually too narrow, so it needn't be nearer the real one than the gap without.", "The magnetic orders were compared without spin–orbit coupling, which is strong on Ru, and can change which is lowest.", "r²SCAN can choose the wrong magnetic order, or give one to a crystal that really has none."], "caution": "The crystal's structure or ground state is in some doubt; see the notes after the results.", "structure": {"cell": {"a": 5.834, "c": 14.26}, "sites": [["Ag", "3a", 0, 0, 0], ["Bi", "3a", 0, 0, 0.2371], ["Bi", "3a", 0, 0, 0.7505], ["Ru", "3a", 0, 0, 0.5366], ["O", "9b", 0.0736, 0.3526, 0.1357], ["O", "9b", 0.0718, 0.6602, 0.2946]], "relaxed_in": "r²SCAN", "starting_structure": "a calculated one from the Alexandria database"}, "values": {"has_imaginary_modes": false, "highest_frequency_cm-1": 615, "optical_frequencies_at_gamma_cm-1": [53, 82, 87, 90, 112, 119, 149, 155, 164, 216, 236, 250, 269, 284, 305, 347, 356, 379, 390, 396, 441, 470, 481, 499, 506, 525, 614], "frequencies_at_zone_boundary_cm-1": {"q = (0, 1/2, 1)": [14, 46, 54, 56, 71, 77, 88, 102, 112, 130, 157, 166, 190, 215, 256, 266, 292, 312, 341, 360, 369, 406, 439, 470, 476, 506, 510, 530, 552, 603], "q = (1/2, 0, 1/2)": [35, 44, 53, 66, 68, 76, 91, 107, 122, 137, 161, 177, 184, 224, 255, 276, 301, 311, 337, 360, 374, 396, 408, 463, 468, 486, 517, 532, 568, 607], "q = (0, 0, 3/2)": [39, 56, 58, 63, 65, 76, 92, 112, 121, 139, 156, 179, 186, 198, 206, 291, 293, 315, 361, 372, 379, 386, 426, 459, 468, 500, 515, 520, 566, 607]}, "dispersion_cm-1": {"(ζ, 0, 0)": {"ζ = 0": [0, 0, 0, 53, 83, 88, 91, 112, 120, 149, 163, 193, 216, 237, 252, 269, 284, 307, 355, 374, 379, 390, 421, 443, 479, 488, 499, 525, 548, 614], "ζ = 3/4*": [32, 46, 51, 66, 74, 83, 94, 99, 117, 148, 163, 181, 195, 220, 240, 269, 290, 324, 348, 368, 373, 392, 433, 450, 473, 503, 513, 522, 554, 608], "ζ = 3/2": [14, 46, 54, 56, 71, 77, 88, 102, 112, 130, 157, 166, 190, 215, 256, 266, 292, 312, 341, 360, 369, 406, 439, 470, 476, 506, 510, 530, 552, 603]}, "(ζ, ζ, 0)": {"ζ = 0": [0, 0, 0, 53, 82, 88, 91, 112, 120, 149, 162, 190, 216, 236, 253, 269, 284, 307, 355, 374, 381, 392, 415, 444, 474, 490, 502, 525, 552, 614], "ζ = 1/3*": [33, 52, 61, 63, 73, 76, 86, 104, 120, 148, 163, 177, 191, 232, 238, 282, 291, 312, 349, 354, 372, 400, 421, 462, 478, 490, 523, 531, 548, 600], "ζ = 1/2": [22, 48, 56, 57, 69, 81, 86, 103, 108, 146, 156, 169, 191, 213, 248, 270, 298, 300, 355, 364, 366, 400, 435, 468, 478, 497, 510, 531, 556, 596]}, "(0, 0, ζ)": {"ζ = 0": [0, 0, 0, 54, 82, 87, 90, 112, 119, 149, 156, 198, 220, 236, 250, 278, 286, 307, 347, 358, 390, 396, 405, 470, 481, 495, 504, 511, 536, 614], "ζ = 3/4*": [30, 33, 41, 59, 77, 81, 89, 113, 121, 144, 162, 189, 208, 214, 226, 285, 291, 323, 344, 364, 386, 392, 415, 460, 474, 500, 509, 514, 549, 614], "ζ = 3/2": [39, 56, 58, 63, 65, 76, 92, 112, 121, 139, 156, 179, 186, 198, 206, 291, 293, 315, 361, 372, 379, 386, 426, 459, 468, 500, 515, 520, 566, 607]}}, "density_of_states": {"bin_width_cm-1": 40, "percent_of_modes": [4, 14, 12, 5, 8, 5, 5, 6, 6, 8, 4, 7, 7, 6, 1, 3]}, "mean_frequency_cm-1": 274, "mean_frequency_by_element_cm-1": {"Ag": 91, "Bi": 92, "Ru": 249, "O": 369}, "debye_temperature_of_the_mean_frequency_K": 525, "widest_gap_cm-1": 22, "branch_groups": [{"branches": 29, "range_cm-1": [0, 574], "kinetic_energy_percent": {"O": 59, "Bi": 21, "Ag": 10, "Ru": 10}}, {"branches": 1, "range_cm-1": [596, 615], "kinetic_energy_percent": {"O": 99}}], "zero_point_energy_meV_per_atom": 50.9, "vibrational_free_energy_meV_per_atom": {"50 K": 50, "100 K": 47, "200 K": 31, "298 K": 7, "600 K": -106, "1000 K": -313}, "vibrational_entropy_J_per_K_mol_atoms": {"50 K": 4.1, "100 K": 9.8, "200 K": 19.7, "298 K": 27.5, "600 K": 43.2, "1000 K": 55.6}, "isochoric_heat_capacity_J_per_K_mol_atoms": {"50 K": 6.0, "100 K": 11.0, "200 K": 17.7, "298 K": 20.9, "600 K": 23.8, "1000 K": 24.5}, "isochoric_specific_heat_at_298_K_J_per_g_K": 0.289, "mean_on_site_force_constant_N_per_m": {"Ag": 75, "Bi": 146, "Ru": 501, "O": 147}, "rms_displacement_along_one_axis_at_298_K_Å": {"Ag": 0.145, "Bi": 0.1, "Ru": 0.082, "O": 0.111}, "rms_displacement_along_one_axis_at_0_K_Å": {"Ag": 0.049, "Bi": 0.034, "Ru": 0.033, "O": 0.061}, "rms_displacement_by_axis_at_298_K_Å": {"Ag": {"c": 0.195, "perpendicular to c": 0.112}, "Bi": {"c": 0.11, "perpendicular to c": 0.095}, "Ru": {"c": 0.088, "perpendicular to c": 0.079}, "O": {"c": 0.114, "perpendicular to c": 0.109}}}, "ground_state": {"method": "r²SCAN", "program": "dft", "energy_above_hull_meV_per_atom": 47, "magnetic_order": "antiferromagnetic"}, "notes_on_the_results": {"notes": ["For the interpolation, each force constant, apart from the dipoles' part, which is summed by Ewald's method, is shared among its pair's periodic images, with weights that fall as the seventh power of their distance, and the shares are then adjusted to meet Born and Huang's conditions of rotational invariance and zero stress. That leaves the modes at the superlattice's own wavevectors as they were calculated.", "The optical frequencies at Γ are without the shift of the longitudinal modes, which takes none above the highest.", "The zone's boundary is listed only where a wave doubles the cell. The softest mode there has 48% of its kinetic energy on Bi, 34% on Ag and 15% on O.", "The forces are those of its calculated antiferromagnetic order at 0 K.", "The dispersion's lines are in the reciprocal axes of the conventional cell, and run from Γ up to the wave that doubles the primitive cell. A point with * is interpolated, which is least sure for the lowest branches, and can make a real mode imaginary, or an imaginary one real. At ζ = 0 the longitudinal modes have their shift for that direction. The moments make some equivalent directions unlike. Each line is only one of those, and its indices don't say which.", "The remaining notes are on the crystal's structure and ground state.", "A non-collinear magnetic order, of which none was calculated, is likely to be lower.", "In its magnetic order, a distortion strains the crystal by up to 1.7% and shifts atoms by up to 0.06 Å, which is averaged out in the structure that is given.", "Without a U, the gap in r²SCAN of a compound with moments on an open d shell can be several times too narrow."]}, "run_times": {"this_property": ["r²SCAN single point, 280 runs (spin-polarised): from 31 s (20 atoms, 192 k-points) to 2.1 min (40 atoms, 96 k-points) on 16 vCPUs, summing to 6.2 h.", "PBEsol+U single point (20 atoms, 36 k-points, spin-polarised): 23 s on 4 vCPUs (AMD EPYC).", "PBEsol+U single point, 2 runs (20 atoms, spin-polarised): 44 s (150 k-points) and 48 s (192 k-points) on 16 vCPUs (AMD EPYC).", "PBEsol+U relaxation (20 atoms, 64 k-points, spin-polarised, 8 steps): 38 s on 16 vCPUs (AMD EPYC).", "PBEsol+U single point with band energies, 3 runs (20 atoms, 150 k-points, spin-polarised): from 36 s (bands at 15 k-points) to 1.7 min (bands at 244 k-points) on 16 vCPUs (AMD EPYC), summing to 3.1 min.", "PBEsol+U DFPT permittivity and Born charges with their ground state (20 atoms, 150 k-points, further k-points of its own for the field's response, spin-polarised): 6.0 min on 16 vCPUs (AMD EPYC).", "phonopy, phonon spectrum and thermal properties from given force constants (10 atoms): 5 s on 4 vCPUs (AMD EPYC).", "phonopy, phonon spectrum and thermal properties from given force constants (10 atoms): 50 s on 1 vCPU (Intel Xeon).", "phonopy, phonon density of states from given force constants (10 atoms): 21 s on 1 vCPU (Intel Xeon).", "phonopy, phonon dispersion from given force constants (10 atoms): 1 s on 1 vCPU (Intel Xeon).", "Together these used 103 vCPU-hours."]}}